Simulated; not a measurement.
{"formula": "Ba2SrRhO6", "space_group": "C2/m", "property": "Bader charges", "method": {"name": "r²SCAN, with Bader's analysis of the density", "program": "our DFT code", "known_error": "In our tests on over 100 crystals, our DFT code's and VASP's mean charges of an element differed by 0.01 e in the median, and by about 0.3 e at most, in perchlorates, where our DFT code's match a calculation with all the electrons."}, "notes": ["A Bader charge is not an oxidation state: in a salt it's usually smaller, and in an alloy it also counts how the atoms share the space.", "Our own script averages the atoms' charges, and gives any maximum of the density on a bond between two like atoms of a non-metal or metalloid to those atoms.", "The remaining notes are on the crystal's structure and ground state.", "r²SCAN can choose the wrong magnetic order, or give one to a crystal that really has none."], "caution": "The crystal's structure or ground state is in some doubt; see the notes after the results.", "values": {"mean_charges_e": {"Ba": 1.6, "Sr": 1.57, "Rh": 2.03, "O": -1.13}, "mean_basin_volumes_Å3": {"Ba": 23.7, "Sr": 15.1, "Rh": 9.4, "O": 13.9}}, "structure": {"cell": {"a": 10.387, "b": 5.984, "c": 6.109, "beta": 125.04}, "sites": [["Ba", "4i", 0.2468, 0, 0.7417], ["Sr", "2a", 0, 0, 0], ["Rh", "2d", 0, 0.5, 0.5], ["O", "4i", 0.2793, 0, 0.2175], ["O", "8j", 0.0343, 0.2732, 0.3149]], "relaxed_in": "r²SCAN", "starting_structure": "a calculated one from the Alexandria database"}, "ground_state": {"method": "r²SCAN", "program": "our DFT code", "energy_above_hull_meV_per_atom": 0, "magnetic_order": "antiferromagnetic"}, "notes_on_the_results": {"notes": ["The remaining notes are on the crystal's structure and ground state.", "The crystal's relaxation began in space group P2_1/c with 20 atoms in the primitive cell, and ended within 0.03 Å of the higher symmetry of space group C2/m.", "In its magnetic order, a distortion shifts atoms by up to 0.01 Å, which is averaged out in the structure that is given.", "Without a U, the gap in r²SCAN of a compound with moments on an open d shell can be several times too narrow.", "The ground state leaves out spin–orbit coupling, which is strong on Rh, and can change or remove the moments, and with them the order and any gap."]}, "run_times": {"this_property": ["Our DFT code, r²SCAN single point with Bader charges (40 atoms, 75 k-points, spin-polarised): 80 s on 16 vCPUs (AMD EPYC)."]}}